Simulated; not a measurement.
{"formula": "ScTiCo4", "space_group": "F-43m", "property": "Bader charges", "method": {"name": "r²SCAN, with Bader's analysis of the density", "program": "our DFT code", "known_error": "In our tests on over 100 crystals, our DFT code's and VASP's mean charges of an element differed by 0.01 e in the median, and by about 0.3 e at most, in perchlorates, where our DFT code's match a calculation with all the electrons."}, "notes": ["A Bader charge is not an oxidation state: in a salt it's usually smaller, and in an alloy it also counts how the atoms share the space.", "Our own script averages the atoms' charges, and gives any maximum of the density on a bond between two like atoms of a non-metal or metalloid to those atoms.", "Electrons between the atoms, as in an electride, count as an atom's unless the density has a maximum there.", "The remaining notes are on the crystal's structure and ground state.", "r²SCAN puts the magnetic metals Cr, Fe and Co too low in energy beside many of their compounds, so one that has been made can seem unstable, most of all where that element is among its competing phases.", "r²SCAN can give a metal moments that are too large, or that the real one lacks, and can choose the wrong order."], "structure": {"cell": {"a": 6.79}, "sites": [["Sc", "4a", 0, 0, 0], ["Ti", "4c", 0.25, 0.25, 0.25], ["Co", "16e", 0.625, 0.625, 0.625]], "relaxed_in": "r²SCAN", "starting_structure": "a calculated one from the Alexandria database"}, "values": {"mean_charges_e": {"Sc": 1.48, "Ti": 1.28, "Co": -0.69}, "mean_basin_volumes_Å3": {"Sc": 10.2, "Ti": 11.0, "Co": 14.3}}, "ground_state": {"method": "r²SCAN", "program": "our DFT code", "energy_above_hull_meV_per_atom": 41, "magnetic_order": "ferrimagnetic"}, "run_times": {"this_property": ["Our DFT code, r²SCAN single point with Bader charges (6 atoms, 10×10×10 k-mesh, spin-polarised): 47 s on 4 vCPUs (AMD EPYC)."]}}